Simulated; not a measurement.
{"formula": "CsKMo3O10", "space_group": "P-1", "property": "orbital make-up of the electronic states", "method": {"name": "r²SCAN, with Löwdin's projections of the states", "program": "our DFT code", "known_error": "In our tests on 61 crystals, our DFT code and VASP agreed within 0.05 eV on a centre and 1 point on a share nine times in ten, but another choice of orbitals often changes a share by 10 to 60% of itself, and typically moves a centre by 0.1 eV, or by 0.3 for an early metal's d and 0.7 for a metal's p."}, "notes": ["Our DFT code projects the states on free atoms' orbitals, made orthogonal by Löwdin's method, and our own script averages over energy, so counts and shares are approximate.", "A shell's centre is the mean energy of the middle 80% of its filled states, over all its element's atoms, and its marks are the means around their 10% and 90% points. Its count includes its share of the bonds, so a formally empty shell has one too.", "What a shell has below the lowest energy that is counted, as in the 2s bands of N, O and F, is left out, so its count can be short.", "Energies are from the valence-band top, and states are counted down to −12 eV, or −17 for Cs 5p and K 3p. A shell may have gaps between its marks, so its centre is a mean and needn't be a level. Weight in a distant band can pull a mark far out, and the centre too.", "The shares of the highest filled and the lowest empty state are means over any states that are degenerate with them. Those within 0.3 eV can differ, since a flatter band nearby can outweigh that state.", "The rest of the states lies in shells that aren't named, such as most elements' outer s, or in no orbital, as between the atoms. Most metals' empty p shells aren't projected on, so their neighbours' counts and shares take in part of that weight.", "The empty d shell of Cs isn't projected on, so the other atoms' shares take in part of that weight.", "These states are calculated without spin–orbit coupling, which would split Cs 5p.", "The remaining notes are on the crystal's structure and ground state.", "In a wide-gap oxide of Ti, V, Nb, Ta, Mo or W, the gap in r²SCAN is typically 0 to 15% below the measured edge of absorption, by our tests."], "values": {"filled_shells": {"Cs 5p": {"electrons_per_atom": 6.0, "centre_eV": -5.42, "lower_mark_eV": -5.6, "upper_mark_eV": -4.1}, "K 3p": {"electrons_per_atom": 6.0, "centre_eV": -10.65, "lower_mark_eV": -10.7, "upper_mark_eV": -10.6}, "Mo 4d": {"electrons_per_atom": 3.4, "centre_eV": -3.56, "lower_mark_eV": -5.0, "upper_mark_eV": -2.2}, "O 2p": {"electrons_per_atom": 4.7, "centre_eV": -1.9, "lower_mark_eV": -4.4, "upper_mark_eV": -0.3}}, "shares_within_0.3_eV_of_the_valence_band_top_percent": {"O 2p": 98, "Mo 4d": 1, "the rest": 2}, "shares_within_0.3_eV_of_the_conduction_band_bottom_percent": {"Mo 4d": 62, "O 2p": 32, "the rest": 6}, "shares_of_the_highest_filled_state_percent": {"O 2p": 98, "the rest": 2}, "shares_of_the_lowest_empty_state_percent": {"Mo 4d": 64, "O 2p": 31, "the rest": 5}}, "structure": {"cell": {"a": 8.251, "b": 8.356, "c": 8.532, "alpha": 64.23, "beta": 86.19, "gamma": 74.15}, "sites": [["Cs", "2i", 0.1895, 0.2676, 0.4143], ["K", "2i", 0.3443, 0.526, 0.7756], ["Mo", "2i", 0.0509, 0.1988, 0.9623], ["Mo", "2i", 0.2723, 0.8342, 0.3072], ["Mo", "2i", 0.4656, 0.9317, 0.8574], ["O", "2i", 0.0857, 0.3769, 0.774], ["O", "2i", 0.0954, 0.8981, 0.1299], ["O", "2i", 0.0997, 0.6933, 0.9421], ["O", "2i", 0.1491, 0.8517, 0.4715], ["O", "2i", 0.2389, 0.1246, 0.1115], ["O", "2i", 0.2506, 0.0317, 0.814], ["O", "2i", 0.3442, 0.6, 0.372], ["O", "2i", 0.4536, 0.9065, 0.3594], ["O", "2i", 0.4805, 0.843, 0.0964], ["O", "2i", 0.491, 0.269, 0.1692]], "relaxed_in": "r²SCAN", "starting_structure": "a measured one from the Crystallography Open Database"}, "ground_state": {"method": "r²SCAN", "program": "our DFT code", "energy_above_hull_meV_per_atom": 0, "magnetic_order": "none"}, "notes_on_the_results": {"notes": ["The highest energy at which Cs 5p holds most of the states is −5.42 eV, with no empty range between that and the next filled states. The highest energy at which K 3p holds most of the states is −10.57 eV, and the next band begins 4.85 eV above that."]}, "run_times": {"this_property": ["Our DFT code, r²SCAN single point with density of states (30 atoms, 4×4×4 k-mesh, 448-point k-mesh for the density of states): 2.3 min on 16 vCPUs (AMD EPYC)."]}}